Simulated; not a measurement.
{"formula": "YAl3N4", "space_group": "Cm", "property": "a dopant's or impurity's charge states, levels and formation energy", "of": {"defect": "B on Y's site"}, "series": ["Guests on Y's site in YAl3N4 (Cm)", "B on Y's site in different crystals"], "results": {"r²SCAN": {"method": {"name": "r²SCAN supercell at one k-point, searched from several starting structures in PBEsol, corrected for its size, and set against HSE06's band edges, with the energies of the states that are stable or nearly so from a larger supercell of 144 atoms", "program": "VASP 6.6.1 for the supercells and the alignment of the band edges, and our DFT code for the host's permittivities, gap in HSE06 and competing phases, with our own scripts for the search, the relaxations and the size correction", "known_error": "As it's run here, against 16 measured levels of s and p elements on a site (12 in Si or Ge), this method was 0.09 eV off on average, or 7% of the gap (34% at worst), where guessing mid-gap is 31% off. That passed our mark. It gave no value for 2 more. The tests of the method as it's run here weren't blind: the calculation, and our rules for which values count, were refined after results on those cases had been seen, though nothing was fitted to them. Formation energies were checked only for 8 interstitial 3d metals in Si, and were 0.43 eV (16%) from measured ones on average, and mostly too low.", "formation_energies": "They are VASP's, all raised by 0.01 eV, which is our DFT code's difference from it on single points at a charge of 0, each with its own elements. That is because VASP's PAW files here are lighter."}, "values": {"host_band_gap_in_HSE06_eV": 3.71, "stable_charges": [2, 0], "transition_levels": [{"charges": "+2/0", "above_valence_band_eV": 1.07, "below_conduction_band_eV": 2.64}], "formation_energy_with_fermi_level_at_valence_band_top_eV": {"+2": -2.41, "0": -0.27}, "formation_energy_with_fermi_level_in_mid_gap_eV": -0.27, "growth_for_these_energies": {"favours_the_defect": "most", "chemical_potentials_from_elements_at_0_K_eV": {"B": -1.72, "Y": -2.89}, "in_equilibrium_with": ["the phases into which the crystal would decompose, in its place", "solid BN from the Materials Project", "solid YN from the Materials Project"]}}, "bader_charges": {"method": "Bader's partition of r²SCAN's density in our DFT code, on VASP's structures and spins, in units of e. They are usually much smaller than formal charges.", "by_the_cell's_charge": {"+2": {"guest": 2.17, "atom_that_it_replaces": 1.93, "nearest_neighbours": [{"element": "N", "count": 4, "mean_charge": -1.97, "in_the_perfect_crystal": -2.27}]}, "0": {"guest": 2.23, "atom_that_it_replaces": 1.93, "nearest_neighbours": [{"element": "N", "count": 3, "mean_charge": -2.35, "in_the_perfect_crystal": -2.24}]}}}, "second_code": {"method": "Our DFT code repeated the stable states in r²SCAN as single points on VASP's structures and spins, with its own PAW files and its own energies of the elements. It then searched each for a lower electronic state, with the spin free and the atoms held. The structures, the band edges, any change in a larger supercell and any hydrogen-like estimate are taken from the first calculation, so those aren't checked.", "levels_above_valence_band": {"(+2/0)": {"VASP_eV": 1.07, "dft_eV": 1.11, "difference_as_percent_of_the_gap": 1.0}}, "formation_energy_from_the_elements_in_mid_gap": {"VASP_eV": 0.89, "dft_eV": 0.91, "difference_as_percent": 1.7}, "search_by_charge": {"+2": "It found no state more than 0.05 eV lower.", "0": "It found no state more than 0.05 eV lower."}}, "g0w0": {"method": "Our DFT code ran G₀W₀ from r²SCAN, without spin–orbit coupling, on the host's own cell, with a k-mesh of 4×3×4, and on the defect's closed shells, with the supercell's 72 sites and one k-point. A closed shell's quasiparticle gives the level with the atoms held, and our own code corrects that for the cell's size, taking its charge as a point. VASP's energy of the relaxation that follows is added where an electron leaves, and subtracted where one arrives. A level that takes several electrons at once is the mean of its steps. These levels weren't converged in the cell's size or checked against measurements, and a d or f level can depend strongly on the functional from which G₀W₀ starts.", "host's_gap_eV": 4.09, "levels": {"(+2/0)": {"r²SCAN's_level_as_percent_of_HSE06's_gap": 29, "no_value_in_G₀W₀": "Some of the charge went to a band."}}}}, "HSE06": {"method": {"name": "HSE06 supercell at one k-point, with the atoms relaxed from where r²SCAN left them after a search in PBEsol, and corrected for its size, with r²SCAN's changes of energy in a larger supercell of 144 atoms", "program": "Our DFT code, after the semilocal runs in VASP 6.6.1, with our own scripts for the search, the relaxations and the size correction", "known_error": "As it's run here, against 18 measured levels of s and p elements on a site (13 in Si or Ge), this method was 0.08 eV off on average, or 9% of the gap (36% at worst), and mostly too high, where guessing mid-gap is 32% off. That passed our mark. The tests of the method as it's run here weren't blind: the calculation, and our rules for which values count, were refined after results on those cases had been seen, though nothing was fitted to them."}, "values": {"host_band_gap_eV": 3.73, "stable_charges": [2, 0], "transition_levels": [{"charges": "+2/0", "above_valence_band_eV": 1.1, "below_conduction_band_eV": 2.63}]}}, "DD-RSH-CAM": {"method": {"name": "DD-RSH-CAM supercell at one k-point, with the atoms relaxed from where r²SCAN left them after a search in PBEsol, and corrected for its size, with r²SCAN's changes of energy in a larger supercell of 144 atoms", "program": "Our DFT code, after the semilocal runs in VASP 6.6.1, with our own scripts for the search, the relaxations and the size correction", "known_error": "As it's run here, against 16 measured levels of s and p elements on a site (13 in Si or Ge), this method was 0.10 eV off on average, or 10% of the gap (42% at worst), and mostly too high, where guessing mid-gap is 31% off. That passed our mark. It gave no value for 2 more. The tests of the method as it's run here weren't blind: the calculation, and our rules for which values count, were refined after results on those cases had been seen, though nothing was fitted to them."}, "values": {"host_band_gap_eV": 4.26, "stable_charges": [2, 1, 0], "transition_levels": [{"charges": "+2/+1", "above_valence_band_eV": 1.43, "below_conduction_band_eV": 2.83}, {"charges": "+1/0", "above_valence_band_eV": 1.54, "below_conduction_band_eV": 2.72}], "capture_of_a_carrier": {"charge_before": 1, "captures": "electron", "zero_phonon_line_eV": 2.72, "relaxation_energy_eV": 0.84, "mean_phonon_energy_meV": 70, "huang_rhys_factor": 12.0, "classical_barrier_to_nonradiative_capture_eV": 1.05, "emission_peak_if_radiative_eV": 1.88, "emission_width_at_300_K_eV": 0.61}}}}, "formation_energy_from_the_elements_in_mid_gap": {"about": "The guest comes from its element at 0 K, and any atom that it replaces returns to its own, so no compound limits their chemical potentials. The Fermi level is in the middle of HSE06's gap, and each method has its own lowest charge there. The elements have r²SCAN's structures and magnetic orders in each method, but for weak moments and moves worth under 0.05 eV, and any change that r²SCAN found in a larger supercell is added in each. Unless it's noted otherwise, the r²SCAN and rev-vdW-DF2 values are VASP's, shifted by our DFT code's difference from it on single points in r²SCAN. The HSE06 value comes from the same code and supercells as its levels, with no dispersion forces. The rev-vdW-DF2 value comes from single points in VASP on r²SCAN's structures and spins, at each charge within 0.5 eV of the lowest in r²SCAN. HSE06's and rev-vdW-DF2's formation energies haven't been checked against measurements. HSE06's value rests on elemental Y, and a hybrid is poorly suited to a metal with partly filled d bands.", "r²SCAN": {"program": "VASP, shifted towards our DFT code", "charge": 0, "energy_eV": 0.91}, "HSE06": {"program": "our DFT code", "charge": 0, "energy_eV": 0.92, "by_charge_with_fermi_level_at_valence_band_top_eV": {"+2": -1.27, "0": 0.92}}, "rev-vdW-DF2": {"program": "VASP, shifted towards our DFT code", "charge": 0, "energy_eV": 0.66}, "agreement": {"on_the_sign": "they agree", "spread_eV": 0.26, "spread_as_percent_of_the_mean_size": 31}}, "explaining_quantities": {"about": "These are for the first supercell, and the charges that came out stable, except those whose energy is only an estimate. Each functional relaxes from the last one's structure, and stops once it's predicted to gain under 8 meV more (16 in r²SCAN, after its first step), so distances may be a few hundredths of an Å off its own minimum, or still the last one's. One k-point can split bonds that should be equal, by as much as 6% for a soft centre in a narrow gap, and so a splitting of that size doesn't show a real distortion. A guest's move off its site may be false too. Orbitals are Kohn–Sham ones at the supercell's one k-point, which misses the band edges, and count from that functional's own valence-band top with no correction for the cell's charge, so they aren't transition levels. The nearest atoms needn't all be bonded.", "host_band_edges_on_r²SCAN's_structure_with_the_mean_potentials_aligned": {"r²SCAN": {"valence_band_top_eV": 0.0, "conduction_band_bottom_eV": 2.99}, "HSE06": {"valence_band_top_eV": -0.67, "conduction_band_bottom_eV": 3.04}}, "host_static_permittivity_in_r²SCAN_principal_values": [9.7, 9.8, 11.6], "r²SCAN": {"moments_and_shares": "within VASP's atomic spheres", "nearest_atoms_of_the_replaced_atom_Å": {"N": [2.13, 2.13, 2.2, 2.21]}, "by_charge": {"+2": {"nearest_atoms_Å": {"N": [1.59, 1.59, 1.63, 1.64]}, "guest_off_its_site_Å": 0.35, "largest_move_of_a_host_atom_Å": 0.9, "the_cell's_moment_μB": 0, "highest_filled_orbital": {"eV": -0.09, "percent_on_the_guest": 0}, "lowest_empty_orbital": {"eV": 3.56, "percent_on_the_guest": 0}}, "0": {"no_atom_moved_in_this_functional": true, "nearest_atoms_Å": {"N": [1.51, 1.51, 1.61, 2.61]}, "guest_off_its_site_Å": 0.52, "largest_move_of_a_host_atom_Å": 0.52, "the_cell's_moment_μB": 0, "highest_filled_orbital": {"eV": 0.35, "percent_on_the_guest": 0}, "lowest_empty_orbital": {"eV": 3.81, "percent_on_the_guest": 0}}}}, "HSE06": {"moments_and_shares": "Hirshfeld's and Voronoi's, in our DFT code", "nearest_atoms_of_the_replaced_atom_Å": {"N": [2.12, 2.12, 2.19, 2.21]}, "by_charge": {"+2": {"nearest_atoms_Å": {"N": [1.58, 1.59, 1.62, 1.63]}, "guest_off_its_site_Å": 0.35, "largest_move_of_a_host_atom_Å": 0.9, "the_cell's_moment_μB": 0, "highest_filled_orbital": {"eV": -0.08, "percent_on_the_guest": 0}, "lowest_empty_orbital": {"eV": 4.41, "percent_on_the_guest": 0}}, "0": {"nearest_atoms_Å": {"N": [1.5, 1.5, 2.65]}, "guest_off_its_site_Å": 0.55, "largest_move_of_a_host_atom_Å": 0.52, "the_cell's_moment_μB": 0, "highest_filled_orbital": {"eV": 0.46, "percent_on_the_guest": 1}, "lowest_empty_orbital": {"eV": 4.61, "percent_on_the_guest": 0}}}}, "DD-RSH-CAM": {"moments_and_shares": "Hirshfeld's and Voronoi's, in our DFT code", "nearest_atoms_of_the_replaced_atom_Å": {"N": [2.12, 2.12, 2.19, 2.21]}, "by_charge": {"+2": {"nearest_atoms_Å": {"N": [1.58, 1.59, 1.62, 1.63]}, "guest_off_its_site_Å": 0.34, "largest_move_of_a_host_atom_Å": 0.9, "the_cell's_moment_μB": 0, "highest_filled_orbital": {"eV": -0.07, "percent_on_the_guest": 0}, "lowest_empty_orbital": {"eV": 5.05, "percent_on_the_guest": 0}}, "+1": {"nearest_atoms_Å": {"N": [1.48, 1.48, 1.58], "Al": [2.7]}, "guest_off_its_site_Å": 0.62, "largest_move_of_a_host_atom_Å": 0.55, "the_cell's_moment_μB": 1, "moment_on_the_guest_μB": 0.01, "highest_filled_orbital": {"eV": -0.04, "percent_on_the_guest": 0}, "lowest_empty_orbital": {"eV": 3.15, "percent_on_the_guest": 2}}, "0": {"nearest_atoms_Å": {"N": [1.5, 1.5, 2.69]}, "guest_off_its_site_Å": 0.57, "largest_move_of_a_host_atom_Å": 0.52, "the_cell's_moment_μB": 0, "highest_filled_orbital": {"eV": 0.54, "percent_on_the_guest": 1}, "lowest_empty_orbital": {"eV": 5.22, "percent_on_the_guest": 0}}}}}, "structure": {"host": {"relaxed_in": "r²SCAN", "relaxed_by": "our DFT code", "cell": {"a": 11.845, "b": 3.271, "c": 5.736, "beta": 118.34}, "sites": [["Y", "2a", 0, 0, 0], ["Al", "2a", 0.2359, 0, 0.8852], ["Al", "2a", 0.4979, 0, 0.4855], ["Al", "2a", 0.7508, 0, 0.414], ["N", "2a", 0.053, 0, 0.6809], ["N", "2a", 0.3036, 0, 0.2896], ["N", "2a", 0.5731, 0, 0.2669], ["N", "2a", 0.7878, 0, 0.784]], "starting_structure": "an ordered model of a disordered alloy, made by putting other elements into a structure from the Materials Project or the Crystallography Open Database and relaxing it with the learned potential PET-OMat"}, "defect_in_r²SCAN": {"supercell_vectors_Å": [[0.0, -9.812, 0.0], [9.133, 0.0, 5.029], [-8.634, -4.906, 5.067]], "the_16_nearest_atoms_from_the_guest_by_charge_Å": {"+2": [["N", -1.45, 0.0, -0.65], ["N", 1.24, -0.01, -1.0], ["N", 0.17, 0.77, 1.43], ["N", 0.17, -0.78, 1.44], ["Al", -1.18, 0.0, -2.65], ["Y", 0.13, -3.0, 0.45], ["Y", 0.13, 3.01, 0.45], ["Al", 1.36, 1.63, -2.22], ["Al", 1.36, -1.63, -2.23], ["Al", -2.64, 1.61, -0.21], ["Al", -2.63, -1.62, -0.21], ["Al", 3.12, 0.0, -0.18], ["Al", -1.36, -1.48, 2.74], ["Al", -1.36, 1.48, 2.74], ["Al", 2.04, -1.49, 2.41], ["Al", 2.05, 1.49, 2.41]], "0": [["N", 0.38, -1.26, 0.74], ["N", 0.39, 1.25, 0.75], ["N", -1.19, 0.0, -1.08], ["N", 1.76, 0.0, -1.92], ["Al", -1.0, -1.57, 2.05], ["Al", -0.99, 1.57, 2.06], ["Al", -2.36, 1.63, -0.83], ["Al", -2.36, -1.63, -0.83], ["Al", 2.14, 1.52, 1.64], ["Al", 2.14, -1.52, 1.64], ["Y", 0.41, 3.15, -0.38], ["Y", 0.41, -3.15, -0.38], ["N", -0.88, 0.0, 3.11], ["Al", -0.82, 0.0, -3.17], ["N", -2.76, 1.63, 1.15], ["N", -2.76, -1.63, 1.15]]}}}, "notes": {"on all the methods": ["Charges from +2 to −2 were calculated, in a supercell of 72 atoms whose images lie 9.8 Å apart. There, at one mean-value k-point, away from Γ, VASP relaxed 69 defect structures with PBEsol, and then, with r²SCAN, the best at each charge that the defect held. A relaxation stops, often at its first step in the second functional, once it is predicted to gain under 4 meV more in the first or 8 meV in the second (16 after its first step), and that gain is counted. One that runs out of steps may have up to 50 meV left. The size correction (after Kumagai and Oba) uses a static permittivity of 9.7 to 11.6 by axis. Of the structures in PBEsol, 36 began from random distortions, at charges of +2, +1 and 0, and five of these came to no usable end. Where PBEsol left other forms near the best there, the lowest few were relaxed in r²SCAN too. Last, four in PBEsol began from the best structure of a nearby charge. That stage, with its finds carried to nearby charges, lowered the first supercell's own state by 0.17 eV at 0.", "An electron that might trap itself beside it wasn't sought.", "This B has no valence electron left to give once the defect's charge is 0, so at +2 the further holes are on the host's atoms.", "Only the nearest neighbours are listed, so longer bonds may be left out.", "Every value leaves out spin–orbit coupling, which in r²SCAN hardly changes the host's gap.", "The host was relaxed with its symmetry kept. On a coarser k-mesh that both codes took, VASP's gap with the supercell's PAW files differs from our DFT code's in HSE06 by −0.021 eV (−0.6%), and in DD-RSH-CAM by −0.032 eV (−0.8%).", "DD-RSH-CAM's share of exact exchange comes from the electronic permittivity in r²SCAN, and wasn't made self-consistent. Fitted to the screening in the random-phase approximation on r²SCAN's bands, its inverse range is 1.39 Å⁻¹.", "The search can still miss a lower structure. In 91 settled defects of a random sample, twelve further random starting structures at each charge that they held lowered the least energy at some Fermi level by over 0.1 eV in 11, in r²SCAN's first supercell. The median of those falls was 0.4 eV (17% of the gap), and the largest 1.9 eV. Counting unstable charges too, 27 of 424 states fell by over 0.1 eV. This record's values include no such further random structures.", "At a charge of 0, the stage with random starts replaced the search's earlier state, for a gain of under 0.5 eV. That earlier state didn't go on to any larger supercell or hybrid, where it could be the lower. ", "To scale any error here, 0.1 eV is 2.7% of this crystal's gap in HSE06. The tests and other runs of ours that the methods' notes cite mostly used earlier builds of the programs."], "on r²SCAN": ["Its formation energy is below zero at every Fermi level, so either the crystal takes up this defect in bulk, or a competing phase that would limit it isn't listed.", "Aligned by the mean electrostatic potential, HSE06's valence-band top lies 0.67 eV below r²SCAN's, and its conduction-band bottom 0.05 eV above r²SCAN's, whose gap is 2.99 eV with the supercell's settings. Unless it is said below, a deep level stays put while those edges move, so its depth changes by that edge's shift.", "With r²SCAN, VASP also relaxed the states that are stable or nearly so in a larger supercell, of 144 atoms whose images lie 12.4 Å apart, and corrected them likewise. That changed their energies by −0.37 eV at +2, −0.24 eV at +1, −0.10 eV at +1 with the hole trapped and −0.22 eV at 0. The results include those changes, while the structures and the relaxation that follows a capture are the first cell's. Any other charge takes the change of the nearest one that was repeated without a trapped carrier. Counting from the valence-band top, the first cell alone gave (+2/+1) at 0.93 eV; (+1/0) at 1.07 eV. A still larger cell might move the formation energy by up to as much again, either way.", "The level (+2/0) takes more than one electron at once (negative U), and there the charge +1 lies 0.12 eV higher with its hole self-trapped (and its self-interaction taken out).", "At a charge of 0, it has 3 N at 1.51 to 1.61 Å, where Y had 4 N at 2.12 to 2.21 Å (of which 1 N is now 2.61 Å away), and lies 0.5 Å off the site. At a charge of +2, it has 4 N at 1.59 to 1.64 Å, where Y had 4 N at 2.12 to 2.21 Å, and lies 0.3 Å off the site, and 2 N atoms have moved 0.9 Å towards the defect's site, and two N have formed a bond of 1.55 Å.", "These energies put the crystal 276 meV per atom above its competing phases of other formulas, so it is taken as level with them, which narrows the chemical potentials' range or fixes them.", "The following capture's numbers are only for information, and aren't settled, since one of its two states is never stable. At a charge of +1 the defect can capture an electron from the conduction-band bottom, which frees 2.76 eV. The atoms then move, by 1.3 amu^½ Å in mass-weighted distance, and give 0.67 eV to phonons, so the emission peaks at 2.10 eV. Of that relaxation, 0.19 eV is the correction for the cell's size, mostly for the ions' polarisation beyond it. The motion and its forces are only those within the cell. By the forces that set off that motion, the phonons' mean energy is 72 meV, and so the Huang–Rhys factor is 9.3. That makes the band 0.51 eV wide at half its height in the cold, and 0.55 eV at 300 K. The two states' parabolas cross 1.6 eV up, which is the classical barrier to capture without light. Any error in HSE06's gap passes into these energies. This capture is at the level (+1/0), 0.95 eV above the valence-band top and 2.76 eV below the conduction-band bottom. That isn't among the levels above, since the state at a charge of +1 misses being stable by 0.12 eV where it comes nearest. In that state the hole traps itself. 64% of its orbital is on one N, with 6% on another N nearby. The first N's 3 bonds to Al, of 1.89 Å, lengthen by 0.05 Å.", "With the Fermi level at the valence-band top, the formation energy is −1.22 eV at a charge of +1 and 9.99 eV at −2. By these runs those charges are never stable, and in a larger cell the defect may not keep −2.", "N₂ is taken as no richer than at 1000 K and 1 bar, and all else is at 0 K. With the Fermi level less than 1.20 eV above the valence-band top its energy is below zero, so it would form until it had pushed the Fermi level back. No growth is in equilibrium with so unstable a crystal. ", "HSE06 often makes so wide a gap too narrow, by a few tenths of an eV or, in the widest, by over 2 eV, so levels may lie further from one edge or both than is given, and one just inside the true gap may be missed. The edges' error also passes into the formation energies of charged states, and of those with a shallow or localised carrier.", "The chemical potentials rest on energies at 0 K in r²SCAN, by our DFT code, of the elements, the host and any competing phases, each relaxed within its symmetry and searched for lower magnetic states in small cells. Those phases were picked from lists of known and predicted crystals by earlier calculations and learned potentials' estimates, so one may have been missed. Unmeasured cells that seem to be only the host with a little of the guest weren't counted.", "The formation energy depends only on the difference between the two chemical potentials, and other pairs may give the same."], "on HSE06": ["Our DFT code then relaxed the perfect cell and five of the defect's structures in HSE06, on the same lattice. The perfect cell's atoms moved by up to 0.01 Å, which gained 0.02 eV, and the defect's structures were given the same moves beforehand. The valence-band top and the gap of 3.73 eV are HSE06's by our DFT code for the crystal's own cell, whose atoms were relaxed likewise, but on a k-mesh and with its symmetry kept. That widened the gap by 0.02 eV.", "At each structure's end our DFT code searched for a lower electronic state, with the net spin free. The atoms were held in that search, so it can miss a state that is lower only once they have moved. For the states that count it found none more than 0.03 eV lower.", "With r²SCAN, VASP also relaxed the states that are stable or nearly so in a larger supercell, of 144 atoms whose images lie 12.4 Å apart, and corrected them likewise. That changed their energies by −0.37 eV at +2, −0.10 eV at +1 and −0.22 eV at 0. HSE06 wasn't run in that cell, and its energies at those charges are given the same changes. Any other charge takes the change of the nearest one that was repeated without a trapped carrier. Where its own hole is spread and not trapped, that state takes the change of the one without it.", "As the Fermi level rises through the gap, the defect's charge goes from +2 to 0. (+2/0) lies 1.10 eV above the valence-band top and 2.63 eV below the conduction-band bottom. It takes more than one electron at once (negative U), and there the charge +1 lies 0.17 eV higher. No negative state was found to be stable in the gap.", "Counting from the valence-band top, the study from r²SCAN's energies, in HSE06's gap of 3.71 eV on r²SCAN's structure, has (+2/0) at 1.07 eV.", "At a charge of 0, it has 3 N at 1.50 to 1.60 Å, where Y had 4 N at 2.12 to 2.21 Å (of which 1 N is now 2.65 Å away), and lies 0.5 Å off the site. At a charge of +2, it has 4 N at 1.58 to 1.63 Å, where Y had 4 N at 2.12 to 2.21 Å, and lies 0.3 Å off the site, and 2 N atoms have moved 0.9 Å towards the defect's site, and two N have formed a bond of 1.55 Å.", "The defect's own relaxation in HSE06 gained 0.01 eV at +2, 0.01 eV at +1, 0.02 eV at 0 and 0.02 eV at −2.", "The following capture's numbers are only for information, and aren't settled, since one of its two states isn't counted as stable. At a charge of +2 the defect can capture an electron from the conduction-band bottom, which frees 2.46 eV. Its luminescence isn't settled, since with the atoms held the charge of +1 didn't stay on the defect, so these numbers are only for information. The atoms then move, by 6.0 amu^½ Å in mass-weighted distance, and give 2.96 eV to phonons, which is more than that, so it gives off no light. Of that relaxation, 0.19 eV is the correction for the cell's size, mostly for the ions' polarisation beyond it. The motion and its forces are only those within the cell. By the forces that set off that motion, the phonons' mean energy is 12 meV, and so the Huang–Rhys factor is 245. The two states' parabolas cross 0.02 eV up, which is the classical barrier to capture without light. Any error in HSE06's gap passes into these energies. This capture is at the level (+2/+1), 1.27 eV above the valence-band top and 2.46 eV below the conduction-band bottom. That isn't among the levels above, since the state at a charge of +1 misses being stable by 0.17 eV where it comes nearest. In that state, with one unpaired electron and 70% of the atoms' spin on one N, it has 3 N at 1.48 to 1.58 Å, where Y had 4 N at 2.12 to 2.21 Å (of which 1 N is now 2.89 Å away), and lies 0.6 Å off the site.", "HSE06 often makes so wide a gap too narrow, by a few tenths of an eV or, in the widest, by over 2 eV, so levels may lie further from one edge or both than is given, and one just inside the true gap may be missed."], "on DD-RSH-CAM": ["Our DFT code then relaxed the perfect cell and five of the defect's structures in DD-RSH-CAM, on the same lattice. The perfect cell's atoms moved by up to 0.01 Å, which gained 0.03 eV, and the defect's structures were given the same moves beforehand. The valence-band top and the gap of 4.26 eV are DD-RSH-CAM's by our DFT code for the crystal's own cell, whose atoms were relaxed likewise, but on a k-mesh and with its symmetry kept. That widened the gap by 0.04 eV. DD-RSH-CAM's share of exact exchange falls from 100% at short range to 20% at long range, which is the inverse of the crystal's electronic permittivity, and is half way between at 0.3 Å.", "At each structure's end our DFT code searched for a lower electronic state, with the net spin free. The atoms were held in that search, so it can miss a state that is lower only once they have moved. For the states that count it found none more than 0.03 eV lower.", "With r²SCAN, VASP also relaxed the states that are stable or nearly so in a larger supercell, of 144 atoms whose images lie 12.4 Å apart, and corrected them likewise. That changed their energies by −0.37 eV at +2, −0.10 eV at +1 and −0.22 eV at 0. DD-RSH-CAM wasn't run in that cell, and its energies at those charges are given the same changes. Any other charge takes the change of the nearest one that was repeated without a trapped carrier. Where its own hole is spread and not trapped, that state takes the change of the one without it.", "As the Fermi level rises through the gap, the defect's charge goes from +2 to +1, then 0. (+2/+1) lies 1.43 eV above the valence-band top and 2.83 eV below the conduction-band bottom. (+1/0) lies 1.54 eV above the valence-band top and 2.72 eV below the conduction-band bottom. No negative state was found to be stable in the gap.", "Counting from the valence-band top, the study from r²SCAN's energies, in HSE06's gap of 3.7 eV, has (+2/0) at 1.07 eV. That puts (+2/0) 2.64 eV below HSE06's conduction-band bottom.", "At a charge of 0, it has 3 N at 1.50 to 1.60 Å, where Y had 4 N at 2.12 to 2.21 Å (of which 1 N is now 2.69 Å away), and lies 0.6 Å off the site. At a charge of +1, with one unpaired electron and 74% of the atoms' spin on one N, it has 3 N at 1.48 to 1.58 Å, where Y had 4 N at 2.12 to 2.21 Å (of which 1 N is now 2.92 Å away), and lies 0.6 Å off the site. At a charge of +2, it has 4 N at 1.58 to 1.63 Å, where Y had 4 N at 2.12 to 2.21 Å, and lies 0.3 Å off the site, and 2 N atoms have moved 0.9 Å towards the defect's site, and two N have formed a bond of 1.55 Å.", "The defect's own relaxation in DD-RSH-CAM gained 0.02 eV at +2, 0.03 eV at +1, 0.04 eV at 0 and 0.03 eV at −2.", "At a charge of +1 the defect can capture an electron from the conduction-band bottom, which frees 2.72 eV. The atoms then move, by 1.5 amu^½ Å in mass-weighted distance, and give 0.84 eV to phonons, so the emission peaks at 1.88 eV. Of that relaxation, 0.19 eV is the correction for the cell's size, mostly for the ions' polarisation beyond it. The motion and its forces are only those within the cell. By the forces that set off that motion, the phonons' mean energy is 70 meV, and so the Huang–Rhys factor is 12. That makes the band 0.57 eV wide at half its height in the cold, and 0.61 eV at 300 K. The two states' parabolas cross 1.1 eV up, which is the classical barrier to capture without light. Any error in DD-RSH-CAM's gap passes into these energies. Stiff modes rule the phonons' mean energy, so the Huang–Rhys factor is a lower bound. This hybrid's light, as it's calculated here, wasn't checked against measurement.", "The charge +1 is stable by only 0.06 eV, which is within this method's error, so it may not be stable at all.", "The search can miss holes that are trapped on separate anions, and the hybrid was given a further start for them only where its notes say so, on one choice of atoms. So a state with several holes may lie lower than any here, by some tenths of an eV or more, which would move or add levels on the valence band's side."]}, "run_times": ["HSE06 single point, with a search for lower states, in our DFT code, 2 runs (72 atoms): 175 to 575 s each on 8 vCPUs (AMD EPYC).", "HSE06 relaxation, with a search for lower states, in our DFT code, 6 runs (72 atoms): 117 to 1,136 s each on 8 vCPUs (AMD EPYC, Intel Xeon).", "HSE06 band edges of the host in our DFT code (8 atoms): 15 s on 16 vCPUs (AMD EPYC).", "HSE06 relaxation of the host's own cell in our DFT code (8 atoms): 34 s on 8 vCPUs (AMD EPYC).", "HSE06 band edges of the host in our DFT code (8 atoms): 35 s on 8 vCPUs (Intel Xeon).", "DD-RSH-CAM single point, with a search for lower states, in our DFT code, 2 runs (72 atoms): 248 to 261 s each on 8 vCPUs (AMD EPYC, Intel Xeon).", "DD-RSH-CAM relaxation, with a search for lower states, in our DFT code, 6 runs (72 atoms): 179 to 1,133 s each on 8 vCPUs (AMD EPYC, Intel Xeon).", "DD-RSH-CAM band edges of the host in our DFT code (8 atoms): 25 s on 16 vCPUs (AMD EPYC).", "DD-RSH-CAM relaxation of the host's own cell in our DFT code (8 atoms): 42 s on 8 vCPUs (AMD EPYC).", "DD-RSH-CAM band edges of the host in our DFT code (8 atoms): 39 s on 8 vCPUs (AMD EPYC).", "HSE06 single point of a reference in our DFT code, 2 runs (2 to 12 atoms): 19 to 66 s each on 8 vCPUs (AMD EPYC, Intel Xeon).", "r²SCAN single point, with a search for lower states, in our DFT code, 3 runs (72 atoms): 29 to 89 s each on 8 vCPUs (AMD EPYC, Intel Xeon).", "r²SCAN single point of a reference in our DFT code, 2 runs (2 to 12 atoms): 3 to 10 s each on 8 vCPUs (AMD EPYC, Intel Xeon).", "G₀W₀ of the host in our DFT code (8 atoms): 34 s on 16 vCPUs (Intel Xeon).", "G₀W₀ of a doped supercell in our DFT code, 2 runs (72 atoms): 35 to 158 s each on 16 vCPUs (Intel Xeon)."]}